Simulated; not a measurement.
{"molecule": "Mo(CO)4(N2)", "what": "The cross section and rate for the ionisation of tetracarbonyl(dinitrogen)molybdenum by electrons, with its polarisability, in the gas", "formula": "C4MoN2O4", "ligands": {"CO": "carbonyl", "N2": "dinitrogen"}, "about": "Each species is calculated as one molecule in vacuum, in its lowest form found. Molecules are chosen to fill series, and some have never been made.", "series": ["The ions of M(CO)4(N2), in the gas", "The ions of Mo(CO)4L (L neutral), in the gas", "The ions of Mo(CO)ₙ(N2), in the gas"], "method": {"structure": "The lowest form found of the neutral, a singlet, from starts that the learned potential OrbMol-v2 proposed. It was relaxed in ωB97X-D3(BJ), in PySCF.", "cross_section": "The binary-encounter-Bethe (BEB) model of Kim and Rudd (Phys. Rev. A 50, 3954), a formula with no fitted constant, on the binding and kinetic energies of Hartree–Fock orbitals from PySCF 2.15.1. Those are in def2-TZVP. The level with the largest share (100%) of the orbital that ωB97X-D3(BJ)'s ion lacks is moved to ωB97M-V's vertical ionisation energy, as is any that lies above that, and the others keep Hartree–Fock's energies, which are often too deep. The rates depend strongly on those levels, so they're rougher than the peak. It's the total over all the ions that a collision gives, but leaves out excitation followed by autoionisation. Orbitals of like energies are listed together. Atoms beyond Ne have that basis uncontracted, and SBKJC core potentials, after Huo and Kim (Chem. Phys. Lett. 319, 576). Ionisation from those cores is left out.", "on_G₀W₀'s_levels": "The same sum, on ωB97X-D3(BJ)'s orbitals in that basis, with their binding energies from PySCF's G₀W₀ (density-fitted, by analytic continuation), and with no level moved. Each estimates a band of the photoelectron spectrum, without spin–orbit coupling, though beyond about 20 eV a real band often breaks up into satellites. Levels that DFT puts deeper than 40 eV only keep DFT's energies, and are marked so. A level's make-up is Löwdin's, in the free atoms' orbitals.", "dipole_and_polarisability": "ωB97M-V without its VV10 term, in PySCF, with all electrons in x2c-TZVPPall and diffuse functions. The polarisability is the electronic part alone, from the dipole in small static fields."}, "checks_against_measurements": ["On 1 measured peak cross section of a transition metal's compound, BEB on Hartree–Fock's levels is off by 0.30 Å² (2.0%), but that is too few to judge. BEB on G₀W₀'s levels is off by 9.7%.", "The rates, and the cross sections away from the peak, aren't checked.", "On 23 measured first photoelectron bands of transition metals' compounds (mostly closed shells), G₀W₀ is off by a mean of 0.25 eV (2.6%) and at most 0.7 eV, which passes the limit of 5% that was set beforehand. Their deeper levels aren't checked.", "On 16 measured polarisabilities (of hydrides, halides, three metallocenes and OsO4), ωB97M-V is off by a mean of 0.31 Å³ (3.6%), which passes the limit of 6% that was set beforehand, as do its trends. It had no case like this one, so this counts as unchecked."], "doubts": ["Some of these results are doubtful; see the notes after them."], "vertical_ionisation_energy_eV": {"ωB97M-V": 7.98, "PBE0-D3(BJ)": 8.32, "r²SCAN-D4": 8.47, "B2GP-PLYP-D3(BJ)": 8.4}, "Hartree–Fock_orbitals_[binding_eV,kinetic_eV,electrons]": [[8.6, 45.3, 4, "moved to the ionisation energy"], [8.7, 45.2, 2], [15.8, 52.4, 2], [16.2, 53.7, 2], [16.6, 52.5, 6], [17.0, 51.8, 4], [17.6, 51.0, 8], [18.3, 45.7, 6], [19.1, 55.3, 2], [21.2, 68.7, 4], [22.0, 68.2, 4], [23.4, 59.1, 2], [40.2, 77.1, 4], [41.1, 77.7, 4], [41.3, 69.6, 2], [49.9, 48.9, 6], [80.9, 32.5, 2], [309.3, 436.2, 8], [428.0, 602.1, 4], [561.6, 794.4, 8]], "BEB_cross_section_Å²": {"8 eV": 0.00768, "10 eV": 0.928, "12 eV": 1.92, "15 eV": 3.14, "20 eV": 5.67, "30 eV": 11.2, "50 eV": 16.3, "70 eV": 18.1, "100 eV": 18.3, "200 eV": 15.5, "500 eV": 9.59, "1000 eV": 5.95}, "its_peak": {"eV": 89, "Å²": 18.4}, "BEB_rate_coefficient_for_Maxwellian_electrons_m³_per_s": {"kT = 2 eV": {"value": 9.5e-16, "with_the_methods'_highest_and_lowest_ionisation_energies": [7.5e-16, 9.5e-16]}, "kT = 3 eV": {"value": 5.2e-15, "with_the_methods'_highest_and_lowest_ionisation_energies": [4.4e-15, 5.2e-15]}, "kT = 5 eV": {"value": 2.6e-14, "with_the_methods'_highest_and_lowest_ionisation_energies": [2.3e-14, 2.6e-14]}, "kT = 10 eV": {"value": 1.2e-13, "with_the_methods'_highest_and_lowest_ionisation_energies": [1.1e-13, 1.2e-13]}}, "on_G₀W₀'s_levels": {"G₀W₀_levels_[binding_eV,kinetic_eV,electrons,make-up]": [[8.0, 48.0, 4, "66% Mo 4d"], [8.1, 47.9, 2, "66% Mo 4d, 21% O 2p"], [13.7, 53.2, 2, "39% C 2s, 27% C 2p"], [14.3, 54.4, 4, "30% O 2p, 22% C 2s"], [14.9, 54.1, 4, "64% O 2p, 29% C 2p"], [15.3, 52.9, 4, "64% O 2p, 30% C 2p"], [15.8, 52.2, 10, "54% O 2p, 28% C 2p"], [16.4, 55.7, 2, "42% N 2p, 21% N 2s"], [17.0, 46.0, 4, "91% N 2p"], [18.2, 68.5, 4, "49% O 2p, 20% C 2s"], [18.7, 71.1, 2, "57% O 2p, 21% O 2s"], [19.0, 64.0, 2, "38% O 2p, 23% C 2s"], [20.1, 59.0, 2, "42% N 2s, 39% N 2p"], [33.9, 78.3, 4, "57% O 2s"], [34.7, 78.9, 4, "57% O 2s"], [35.2, 70.8, 2, "68% N 2s, 29% N 2p"], [44.6, 49.2, 6, "96% Mo 4p", "DFT's"], [71.6, 32.9, 2, "93% Mo 4s", "DFT's"], [282.8, 435.4, 8, "99% C 1s", "DFT's"], [396.0, 601.2, 4, "100% N 1s", "DFT's"], [525.0, 793.7, 8, "100% O 1s", "DFT's"]], "BEB_cross_section_Å²": {"8 eV": 0.00544, "10 eV": 1.0, "12 eV": 1.99, "15 eV": 3.32, "20 eV": 7.15, "30 eV": 13.6, "50 eV": 19.3, "70 eV": 21.0, "100 eV": 21.2, "200 eV": 17.7, "500 eV": 10.9, "1000 eV": 6.71}, "its_peak": {"eV": 86, "Å²": 21.3}, "BEB_rate_coefficient_for_Maxwellian_electrons_m³_per_s": {"kT = 2 eV": 1e-15, "kT = 3 eV": 5.9e-15, "kT = 5 eV": 3e-14, "kT = 10 eV": 1.4e-13}, "agreement": "Its first level, at 7.97 eV, is within 1% of ωB97M-V's vertical ionisation energy without its spin–orbit shift. Its peak is 16% above that on Hartree–Fock's levels, and its rate at kT = 3 eV is 12% above theirs."}, "in_ωB97M-V": {"dipole_moment_D": 3.74, "mean_polarisability_Å³": 18.9}, "atoms_in_ωB97X-D3(BJ)_Å": "Mo 0.000 0.000 0.000; C -1.539 -1.042 -0.699; O -2.428 -1.619 -1.130; C -1.346 1.170 1.013; O -2.140 1.840 1.479; C 1.216 -1.137 -1.197; O 1.830 -1.738 -1.945; C -0.214 1.194 -1.496; O -0.350 1.904 -2.390; N 1.690 1.081 0.830; N 2.542 1.636 1.238", "notes_on_the_results": {"doubts": ["ωB97M-V lies 0.34 eV outside the other functionals' range for the vertical ionisation energy, so the main value is unsure. In smaller compounds of transition metals where it did so, CCSD(T) usually lay towards the others."]}, "run_times": ["ωB97X-D3(BJ) relaxations of a neutral species, with its vibrations, and its single points in four functionals and with spin–orbit coupling, and its ions at that structure, its Hartree–Fock orbitals and its dipole in small fields, in PySCF (11 atoms): 2,186 s on 8 vCPUs (AMD EPYC).", "ωB97X-D3(BJ) single points of a neutral and its cation, with the neutral's Hartree–Fock orbitals and G0W0 levels, in PySCF (11 atoms): 242 s on 8 vCPUs (AMD EPYC)."]}